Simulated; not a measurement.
{"formula": "Cu2ZnGeTe3S", "space_group": "Cm", "property": "Seebeck coefficient against doping and temperature", "of": {"carriers": "holes"}, "method": {"name": "Boltzmann equation at a constant relaxation time, on r²SCAN's bands with spin–orbit coupling and without rVV10", "program": "The DFT code and BoltzTraP2 26.3.1", "known_error": "In our tests on six undoped semimetals at 300 K, it had the wrong sign in four, and missed the measured coefficients by 9 to 177 μV/K. In later tests with the DFT code on ScAs and WSi₂, whose bands overlap by over 1 eV, it had the right signs, and missed their small coefficients by up to 7 μV/K. In our tests on 18 doped crystals with gaps under 1 eV in r²SCAN, it missed 76 measured coefficients by 24 μV/K in the median, and nine in ten by under 100."}, "notes": ["BoltzTraP2 interpolated the bands from 583 k-points that symmetry leaves distinct, and misses further points near the edges by about 2 meV.", "Each mass is that of one parabolic band with as many holes and the same conductivity or Seebeck coefficient. Those are of the holes alone, and count the undoped crystal's own among them.", "The values without an axis are for grains of all orientations side by side. In so low a symmetry the axes are the conductivity's principal ones, which are found anew at each doping and temperature.", "While one sign of carrier conducts, the coefficient depends on how the relaxation time changes with energy, and not on its length. The second set of values has scattering in proportion to the density of states, which in doped crystals missed measurements by more, nearly always falling short, and sometimes had the wrong sign. Among undoped semimetals it had the measured sign in CoSi, NbP, NbAs, TaAs and ScAs, but on r²SCAN's bands not in Fe₂VAl.", "Doping only moves the Fermi level in the static crystal's bands, which is crude at 10²¹ per cm³. Phonon drag and polarons are left out, and whether the crystal can be so doped or so heated isn't calculated.", "The remaining notes are on the crystal's structure and ground state.", "r²SCAN+rVV10 puts Cu's and Ag's filled d levels too high, so such a compound's gap is typically 0.6 to 1.1 eV too narrow, and can close."], "caution": "Some of these results are doubtful; see the notes after them.", "values": {"net_doping_per_cm3": [1e+18, 1e+19, 1e+20, 1e+21], "seebeck_coefficient_microvolt_per_K": {"300 K": [5, 35, 88, 51], "600 K": [-7, 16, 129, 95], "900 K": [-9, 4, 110, 127]}, "seebeck_coefficient_with_scattering_by_density_of_states_microvolt_per_K": {"300 K": [-55, -47, 17, 0], "600 K": [-56, -56, -20, 12], "900 K": [-50, -50, -41, 18]}, "seebeck_coefficient_by_axis_microvolt_per_K": {"best conducting": {"300 K": [42, 69, 83, 53], "600 K": [29, 54, 135, 96], "900 K": [21, 36, 133, 125]}, "second": {"300 K": [6, 35, 97, 42], "600 K": [8, 28, 134, 81], "900 K": [-85, -75, 114, 114]}, "third": {"300 K": [-67, -50, 95, 58], "600 K": [-87, -72, 100, 111], "900 K": [17, 28, 48, 151]}}, "conductivity_over_relaxation_time_1e18_per_ohm_m_s": {"300 K": [2.0, 2.0, 5.2, 38], "600 K": [3.6, 3.6, 5.6, 37], "900 K": [6.3, 6.3, 7.2, 35]}, "conductivity_over_relaxation_time_by_axis_1e18_per_ohm_m_s": {"best conducting": {"300 K": [2.9, 3.2, 9.3, 60], "600 K": [5.1, 5.2, 9.3, 59], "900 K": [8.7, 8.8, 11, 56]}, "second": {"300 K": [1.5, 1.6, 4.4, 32], "600 K": [3.0, 3.0, 4.8, 30], "900 K": [5.2, 5.0, 6.0, 28]}, "third": {"300 K": [1.5, 1.3, 1.9, 23], "600 K": [2.9, 2.7, 2.7, 22], "900 K": [5.0, 5.0, 4.6, 22]}}, "undoped_seebeck_coefficient_microvolt_per_K": {"300 K": 1, "600 K": -10, "900 K": -10}, "undoped_seebeck_coefficient_with_scattering_by_density_of_states_microvolt_per_K": {"300 K": -56, "600 K": -56, "900 K": -50}, "undoped_seebeck_coefficient_by_axis_microvolt_per_K": {"best conducting": {"300 K": 38, "600 K": 26, "900 K": 20}, "second": {"300 K": 2, "600 K": 6, "900 K": -86}, "third": {"300 K": -68, "600 K": -89, "900 K": 16}}, "undoped_conductivity_over_relaxation_time_1e18_per_ohm_m_s": {"300 K": 2.0, "600 K": 3.6, "900 K": 6.3}, "undoped_conductivity_over_relaxation_time_by_axis_1e18_per_ohm_m_s": {"best conducting": {"300 K": 2.9, "600 K": 5.1, "900 K": 8.7}, "second": {"300 K": 1.5, "600 K": 3.0, "900 K": 5.2}, "third": {"300 K": 1.5, "600 K": 2.9, "900 K": 5.0}}, "undoped_carriers_of_each_sign_per_cm3": {"300 K": 1.2e+19, "600 K": 2.6e+19, "900 K": 5.4e+19}, "fermi_level_below_the_valence_band_top_eV": {"300 K": [0.03, 0.05, 0.13, 0.37], "600 K": [0.01, 0.02, 0.11, 0.35], "900 K": [-0.01, 0.0, 0.07, 0.32]}, "conductivity_mass_in_electron_masses": {"300 K": [0.41, 0.43, 0.55, 0.74], "600 K": [0.53, 0.54, 0.6, 0.76], "900 K": [0.63, 0.64, 0.66, 0.8]}, "seebeck_mass_in_electron_masses": {"300 K": [0.46, 0.48, 0.72, 1.7], "600 K": [0.72, 0.73, 0.88, 1.7], "900 K": [1.0, 1.0, 1.1, 1.7]}, "highest_power_factor_over_relaxation_time_1e10_W_per_m_K2_s": {"300 K": 10, "600 K": 33, "900 K": 57}, "doping_at_that_power_factor_per_cm3": {"300 K": 1e+21, "600 K": 1e+21, "900 K": 1e+21}, "seebeck_coefficient_at_that_power_factor_microvolt_per_K": {"300 K": 51, "600 K": 95, "900 K": 127}, "with_a_coefficient_of_at_least_100_microvolt_per_K": {"highest_power_factor_over_relaxation_time_1e10_W_per_m_K2_s": {"600 K": 31}, "doping_at_that_power_factor_per_cm3": {"600 K": 8e+20}, "seebeck_coefficient_at_that_power_factor_microvolt_per_K": {"600 K": 101}}, "overlap_of_these_bands_eV": 0.09}, "structure": {"cell": {"a": 8.185, "b": 8.263, "c": 7.051, "beta": 124.96}, "sites": [["Cu", "4b", 0, 0.2235, 0], ["Zn", "2a", 0.4655, 0, 0.4591], ["Ge", "2a", 0.0059, 0, 0.4673], ["Te", "2a", 0.613, 0, 0.2034], ["Te", "4b", 0.1221, 0.2503, 0.7407], ["S", "2a", 0.112, 0, 0.2246]], "relaxed_in": "r²SCAN+rVV10", "starting_structure": "a calculated one from the Open Quantum Materials Database"}, "ground_state": {"method": "r²SCAN+rVV10", "program": "dft", "energy_above_hull_meV_per_atom": 61, "magnetic_order": "none"}, "notes_on_the_results": {"notes": ["The undoped crystal's own electrons and holes change the coefficient by 10 μV/K or more up to 10¹⁹ per cm³ at 300 K, up to 10²⁰ at 600 K and up to 10²⁰ at 900 K, and the second set's often at heavier doping and lower temperature too. Those values, of which some even have their sign reversed, hang on the overlap, and on giving electrons and holes the same relaxation time. r²SCAN can close a real gap. HSE06 gives these bands a gap of 0.41 eV.", "The bands have an overlap of 0.09 eV, against a gap or overlap of under 0.05 eV without spin–orbit coupling. A narrow gap or an overlap can change much with the method, and these results with it.", "Within 0.3 eV of their top, the valence bands have maxima at a point near k = (0, 0.08, 0) (one valley, in one spin–orbit branch). Here k is in the reciprocal axes of the conventional cell. Valleys with a barrier of under 15 meV between them count as one. Where the coupling parts the spins, a valley that is named for a point may lie beside it.", "If the real crystal has a gap, even HSE06 may leave it too narrow or closed, since the structure was relaxed without one, which can move the bonds that set it.", "The undoped values hang on the overlap, and the coefficient above all on the assumption that electrons and holes have the same relaxation time. At 300 K the two sets disagree even in its sign, so the bands alone don't settle it.", "The highest power factor is sought among the dopings of 10¹⁷ to 10²¹ per cm³ that give the coefficient the carriers' own sign, and leave the Fermi level within 0.5 eV of the overlap. At 300, 600 and 900 K it is still rising at one of those limits. At 300 and 600 K its coefficient is under 100 μV/K in size, so the carriers' own conduction of heat would leave a poor thermoelectric."]}, "run_times": {"this_property": ["r²SCAN single point, 2 runs (8 atoms): 25 s (60 k-points) and 35 s (200 k-points) on 4 vCPUs (Intel Xeon).", "r²SCAN single point with band energies, 3 runs (8 atoms, 128 k-points): from 25 s (bands at 14 k-points) to 1.8 min (bands at 1,053 k-points) on 4 vCPUs (Intel Xeon), summing to 3.3 min.", "r²SCAN+SOC single point with band energies, 4 runs (8 atoms, 100 k-points): from 30 s (bands at 63 k-points) to 85 s (bands at 220 k-points) on 16 vCPUs (AMD EPYC), summing to 3.7 min.", "BoltzTraP2, band interpolation and Boltzmann transport (8 atoms, 8 bands, 583 irreducible k-points): 21 s on 4 vCPUs (AMD EPYC).", "BoltzTraP2, band interpolation and search for valleys (8 atoms, 8 bands, 583 irreducible k-points): 23 s on 4 vCPUs (AMD EPYC).", "Together these used 79 vCPU-minutes."]}}